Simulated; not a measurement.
{"formula": "AlTe2", "space_group": "C2/m", "property": "band gap", "method": {"name": "HSE06, without phonons or spin–orbit coupling, but for the values that name the coupling", "program": "dft", "known_error": "In our tests on 27 semiconductors to which it gave under 1 eV, HSE06 missed the measured gap by 0.2 eV on average."}, "notes": ["HSE06's band edges were sought on its k-mesh, at points where the ground state's bands lie at or near their edges, and where its own levels pointed to a narrower gap. So a place that symmetry doesn't fix is usually taken from those bands, and is only rough.", "The change that spin–orbit coupling makes to the gap is from HSE06 made self-consistent with it.", "Coordinates of k are in the reciprocal axes of the conventional cell."], "caution": "The crystal's structure or ground state is in some doubt; see the notes after the results.", "structure": {"cell": {"a": 12.864, "b": 3.939, "c": 8.953, "beta": 126.19}, "sites": [["Al", "4i", 0.1095, 0, 0.3616], ["Te", "4i", 0.3205, 0, 0.3749], ["Te", "4i", 0.5492, 0, 0.8961]], "relaxed_in": "r²SCAN+rVV10", "starting_structure": "a calculated one from the Alexandria database"}, "values": {"band_gap_eV": 0.86, "gap_type": "indirect", "valence_top_at": "near k = (0.62, 0, −0.54)", "conduction_bottom_at": "near k = (0.82, 0, −0.17)", "least_direct_gap_eV": 1.0, "least_direct_gap_at": "near k = (0.86, 0, −0.21)", "band_gap_with_spin_orbit_eV": 0.88, "least_direct_gap_with_spin_orbit_eV": 0.98}, "ground_state": {"method": "r²SCAN+rVV10", "program": "dft", "energy_above_hull_meV_per_atom": 99, "band_gap_eV": 0.5, "band_gap_with_spin_orbit_eV": 0.53, "magnetic_order": "none"}, "notes_on_the_results": {"notes": ["At their nearest, the two edges' k-points lie 0.28 Å⁻¹ apart.", "The remaining notes are on the crystal's structure and ground state.", "The crystal's relaxation moved far from the starting structure."]}, "run_times": {"this_property": ["HSE06 single point with band energies, 2 runs (6 atoms): 9 s (24 k-points, bands at 3 k-points) and 14 s (81 k-points, bands at 13 k-points) on 16 vCPUs (AMD EPYC).", "HSE06+SOC single point with band energies (6 atoms, 24 k-points, bands at 3 k-points): 47 s on 16 vCPUs (AMD EPYC).", "Together these used 19 vCPU-minutes."]}}